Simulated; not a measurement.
{"formula": "Ba2NbVO6", "space_group": "I4/mmm", "property": "band gap and magnetic moments under pressure", "method": {"name": "r²SCAN+U (U = 1 eV on V), from cells of slightly less and more volume with the shape and atoms relaxed, at 0 K", "program": "dft", "known_error": "In our tests of r²SCAN on nine mostly stiff crystals without moments, the gap's dE/d ln V was on average 1.0 eV from the measured one and its dE/dP 7 meV per GPa, though a soft crystal's error per GPa can be many times that, and those tests say nothing of a magnet's slopes."}, "notes": ["The remaining notes are on the crystal's structure and ground state.", "In our tests on oxides, the gap in r²SCAN with a U missed measured ones by 0.5 eV on average, and was about as often too wide as too narrow.", "r²SCAN+U can choose the wrong magnetic order, or give one to a crystal that really has none."], "caution": "The crystal's structure or ground state is in some doubt; see the notes after the results.", "values": {"gap_slope_with_pressure_meV_per_GPa": -23.5, "gap_slope_with_log_volume_eV": 3.87, "least_direct_gap_slope_with_log_volume_eV": 3.26, "log_moment_slope_with_log_volume": 0.45, "hydrostatic_bulk_modulus_GPa": 165}, "structure": {"cell": {"a": 5.687, "c": 8.216}, "sites": [["Ba", "4d", 0, 0.5, 0.25], ["Nb", "2a", 0, 0, 0], ["V", "2b", 0, 0, 0.5], ["O", "4e", 0, 0, 0.2429], ["O", "8h", 0.2498, 0.2498, 0]], "relaxed_in": "r²SCAN+U (U = 1 eV on V)", "starting_structure": "a calculated one from the Materials Project"}, "ground_state": {"method": "r²SCAN+U", "program": "dft", "energy_above_hull_meV_per_atom": 0, "band_gap_eV": 0.54, "magnetic_order": "antiferromagnetic"}, "notes_on_the_results": {"notes": ["With 2% less and more volume (steps of 0.02 in ln V), and the shape and atoms relaxed, in the same magnetic order, the pressure changes by +3.45 and −3.14 GPa, which is a bulk modulus of 165 GPa. Each 1% of volume changes a by 0.30% and c by 0.40%.", "The r²SCAN+U gap changes by −79 meV when squeezed and by +76 meV when stretched, so dE/d ln V is 3.87 eV and dE/dP is −23.5 meV per GPa.", "The least direct gap changes by −67 meV when squeezed and by +64 meV when stretched, so its dE/d ln V is 3.26 eV and its dE/dP is −19.8 meV per GPa.", "The integral of the spin density's size, which is 0.21 μB per atom, changes by −0.91% when squeezed and by +0.88% when stretched, so d ln m/d ln V is 0.45.", "The remaining notes are on the crystal's structure and ground state.", "The lowest calculated mixture of competing phases rests on the fitted energy of V, with which that metal's compounds are usually off by 0.1 eV for each of its atoms, and seldom by over 0.3. Alloys and other metal-rich compounds of V are left out in r²SCAN+U, and one of them might lower the mixture."]}, "run_times": {"this_property": ["r²SCAN+U relaxation in a fixed cell, 5 runs (20 atoms, 150 k-points, spin-polarised): from 13 s (1 step) to 24 s (4 steps) on 16 vCPUs (AMD EPYC), summing to 88 s.", "r²SCAN+U single point with band energies, 3 runs (20 atoms, 150 k-points, spin-polarised): from 12 s (bands at 27 k-points) to 14 s (bands at 16 k-points) on 16 vCPUs (AMD EPYC), summing to 39 s.", "Together these used 34 vCPU-minutes."]}}